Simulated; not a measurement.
{"formula": "Ta3Al2C", "space_group": "P4_132", "property": "surface energy and work function", "of": {"face": "(1 1 1)", "terminations": ["Al, with Ta3C at 0.35 Å beneath it as cut", "3 Al, with 3 Ta at 0.59 Å beneath it as cut"]}, "method": {"name": "r²SCAN on a slab", "program": "dft", "known_error": "In our r²SCAN tests, work functions were 0.2 eV too low on average and up to 0.7 (37 faces of 16 crystals), and five elements' mean surface energies within 21% of measurement; compounds' are untested."}, "notes": ["The surface stress is rough: in our test on one face of a metal, it went from 0.8 to 1.9 N/m with the mesh and the thickness.", "The cut breaks 27.8 Ta–Al (2.90 to 3.01 Å), 13.9 Ta–Ta (2.94 to 2.98 Å), 7.0 Al–Al (2.61 Å) and 7.0 Ta–C (2.21 Å) bonds per nm², for the two new faces together.", "The slab's two sides differ, so its energy and stress are their means, and any pair of numbers is in the order of the terminations.", "The slab is bare and stoichiometric. A learned potential (PET-OMat) chose its cut and starting positions, from which r²SCAN relaxed it, with its middle held. A reconstruction may have been missed, and no other thickness was tried.", "The values leave out spin–orbit coupling."], "values": {"mean_surface_energy_J_per_m2": 2.61, "work_function_eV": [4.09, 4.39], "mean_tensile_surface_stress_averaged_over_directions_N_per_m": 1.8, "outer_atoms_move_out_from_slab_middle_A": [{"Al": -0.05}, {"Al": -0.1}]}, "structure": {"cell": {"a": 7.059}, "sites": [["Ta", "12d", 0.125, 0.205, 0.455], ["Al", "8c", 0.0705, 0.0705, 0.0705], ["C", "4a", 0.375, 0.375, 0.375]], "relaxed_in": "r²SCAN", "starting_structure": "a calculated one from the Materials Project", "slab": {"atoms": 72, "thickness_A": 12.2, "surface_cell": {"a": 9.98, "b": 9.98, "gamma": 60.0}}}, "ground_state": {"method": "r²SCAN", "program": "dft", "energy_above_hull_meV_per_atom": 0, "magnetic_order": "none"}, "notes_on_the_results": {"notes": ["Another cut of this face gives 2.71 J/m², as the mean of its two sides."]}, "run_times": {"this_property": ["The learned potential PET-OMat, first guess at the structure, which DFT may not use (24 atoms): 8 s on 4 vCPUs (Intel Xeon).", "The learned potential PET-OMat, screening and relaxations of candidate slabs, 4 runs: from 35 s (at most 112 atoms, 1 face) to 2.1 min (at most 200 atoms, 3 faces) on 16 vCPUs, summing to 6.2 min.", "r²SCAN relaxation in a fixed cell, 5 runs (cell with vacuum): from 4.8 min (72 atoms, 16 k-points, 6 steps) to 34 min (96 atoms, 16 k-points, 7 steps) on 16 vCPUs (AMD EPYC), summing to 82 min.", "r²SCAN single point, 9 runs: from 40 s (24 atoms, 640 k-points) to 9.7 min (96 atoms, 36 k-points, cell with vacuum) on 16 vCPUs, summing to 35 min.", "Together these used 33 vCPU-hours.", "These runs were for 5 cuts of its faces together."]}}